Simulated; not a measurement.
{"formula": "AmVO4", "space_group": "Fddd", "property": "magnetic ground state among collinear orders", "method": {"name": "r²SCAN", "program": "dft", "known_error": "On compounds of Ce, Yb and the actinides in our tests, it told rightly whether a magnet has a net moment or is an antiferromagnet in 29 of 41, and gave moments to 30 of 43 that have no magnetic order."}, "notes": ["The moments are spins alone, and a site's is that within a sphere whose radius is about 0.4 of its atom's shortest bond.", "The values with spin–orbit coupling rest on a further run, with no atom moved and the spins started along c. All the others leave it out.", "Nearly all the compounds of Am from which the hull is built are copies of like elements' compounds, so a missing competing phase is likelier than usual.", "A partly filled 5f shell has several states in r²SCAN, and a calculation can end in one that is up to 0.1 eV per atom above the lowest, with another gap and another ranking of the magnetic orders. In our tests against measurement, r²SCAN bound trivalent americium too weakly, by about 0.8 eV for each Am atom, and tetravalent by 0.4. So it can make americium divalent where it really isn't.", "The moments on americium are the spins alone, without the orbital moment. In trivalent americium, the usual kind, the orbital moment cancels the spin, so americium may really have no moment.", "r²SCAN puts the filled 5f levels of americium too high and the empty ones too low, so the real gap may be much wider than r²SCAN's, as it was by 1.5 to 2 eV in our tests of three dioxides.", "With spin–orbit coupling a gap in r²SCAN is usually too narrow, so it needn't be nearer the real one than the gap without."], "caution": "Some of these results are doubtful; see the notes after them.", "values": {"magnetic_order": "antiferromagnetic", "kind_of_order_is_decided_in_this_method": true, "net_moment_μB_per_formula_unit": 0.0, "site_moments_μB": {"Am": [5.42, -5.42]}, "with_spin_orbit": {"sizes_of_spin_moments_μB": {"Am": 5.22}}, "without_it_on_the_same_k_points": {"sizes_of_spin_moments_μB": {"Am": 5.42}}}, "structure": {"origin_choice": 2, "cell": {"a": 6.418, "b": 10.212, "c": 10.437}, "sites": [["Am", "8a", 0.125, 0.125, 0.125], ["V", "8b", 0.125, 0.125, 0.625], ["O", "32h", 0.0446, 0.2825, 0.9637]], "relaxed_in": "r²SCAN", "starting_structure": "a guess, made by putting other elements into another crystal's structure, with its cell estimated from like compounds, by learned potentials and a fit to DFT's volumes"}, "ground_state": {"method": "r²SCAN", "program": "dft", "energy_above_hull_meV_per_atom": 0}, "notes_on_the_results": {"notes": ["By their coarse meshes of k-points, the list's energies can be several meV off.", "Spins are opposed in all of the Am–Am pairs at 3.99 Å. The spins form alternating (001) layers, 2.6 Å apart.", "This is the lowest state found from seven collinear starts. The list's distances and energies, per Am, are from rougher runs with fewer k-points, on the structure relaxed from parallel spins. With the two compared states relaxed and with the full k-points, this state lies 12.4 meV per Am below parallel spins. The list leaves out further states, from −4.9 up."]}}